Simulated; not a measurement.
{"formula": "V2O5", "space_group": "Pmmn", "property": "point defect", "of": {"defect": "interstitial O"}, "method": {"name": "DD-RSH-CAM supercell at one k-point, with the atoms held where r²SCAN+rVV10 left them after a search in PBEsol, and corrected for its size", "program": "VASP 6.6.1, with our DFT code for the band gap and the permittivities, and pydefect 0.10.1 for the correction", "known_error": "This sort of defect wasn't checked systematically, but donors' levels deeper than 0.1 eV were 0.4 eV from measured ones on average, and anion vacancies' 0.2 eV."}, "notes": ["Charges from 0 to −2 were calculated, in a supercell of 112 atoms whose images lie 11.0 Å apart. There, at one mean-value k-point, away from Γ, VASP relaxed nine defect structures with PBEsol, and then, with r²SCAN+rVV10, the best at each charge that the defect held. A relaxation stops, often at its first step in the second functional, once it is predicted to gain under 4 meV more in the first or 8 meV in the second, and that gain is counted. One that runs out of steps may have up to 50 meV left. The size correction (after Kumagai and Oba) uses a static permittivity of 5 to 27 by axis.", "VASP then ran DD-RSH-CAM on three of the defect's structures and on the perfect cell, with the atoms held. Those are the states that were stable in r²SCAN or might become so, and the hybrid hasn't tested any other charge. The valence-band top is the perfect cell's highest level, moved by r²SCAN's step from its k-point to the true top, and the gap of 4.5 eV is DD-RSH-CAM's by our DFT code. DD-RSH-CAM's share of exact exchange falls from 100% at short range to 19% at long range, which is the inverse of the crystal's electronic permittivity, and is half way between at 0.4 Å. Where a band edge is made of d levels whose shell isn't full, DD-RSH-CAM's gap can be far too wide: by 1 to 3 eV in the monoxides from MnO to NiO (Liu et al., 2020, J. Phys.: Condens. Matter 32, 015502). In our tests it is 0.7 eV too wide in TiO₂, whose shell is empty, and in LiCoO₂, whose cobalt has no moment, it is 6.5 eV where HSE06 gives 4.2.", "Only its likeliest places were calculated, so a lower one may have been missed. Only the nearest neighbours are listed, so longer bonds may be left out.", "The remaining notes are on the crystal's structure and ground state.", "A real form can lie above another if it is made at high pressure or temperature. DFT can also misrank two forms, as r²SCAN puts rutile above anatase, and hcp Co above bcc.", "In our tests on thirteen oxides of pentavalent V, the gap in r²SCAN was from 13% narrower than the measured one to 30% wider, and more often wider."], "caution": "Some of these results are doubtful; see the notes after them.", "structure": {"origin_choice": 2, "cell": {"a": 3.535, "b": 11.563, "c": 4.222}, "sites": [["V", "4e", 0.25, 0.1018, 0.1119], ["O", "2a", 0.25, 0.25, 0.0065], ["O", "4e", 0.25, 0.1032, 0.4852], ["O", "4e", 0.25, 0.5687, 0.9962]], "relaxed_in": "r²SCAN+rVV10", "starting_structure": "a measured one from the Crystallography Open Database"}, "values": {"host_band_gap_eV": 4.48, "stable_charges": [0, -2], "further_charges_may_be_stable": true, "transition_levels": [{"charges": "0/-2", "above_valence_band_eV": 3.59, "below_conduction_band_eV": 0.89}]}, "ground_state": {"method": "r²SCAN+rVV10", "program": "our DFT code", "energy_above_hull_meV_per_atom": 13, "magnetic_order": "none"}, "notes_on_the_results": {"notes": ["As the Fermi level rises through the gap, the defect's charge goes from 0 to −2. (0/−2) lies 3.59 eV above the valence-band top and 0.89 eV below the conduction-band bottom. It takes more than one electron at once (negative U), and there the charge −1 lies 0.95 eV higher. No positive state was found to be stable in the gap.", "Counting from the valence-band top, the study from r²SCAN+rVV10's energies, in HSE06's gap of 3.3 eV, has (0/−2) at 2.63 eV. That puts (0/−2) 0.63 eV below HSE06's conduction-band bottom.", "At a charge of −2, it has 1 V at 1.61 Å, and one V atom has moved 1.1 Å towards it. At a charge of 0, it has 1 O at 1.45 Å, and one O atom has moved 0.8 Å away from it.", "At a charge of −2, DD-RSH-CAM leaves a force of 2.2 eV/Å, net of any in the perfect cell, on an atom, so that state might gain up to some tenths of an eV by relaxing.", "No run was made at a positive charge, since the search stops where PBEsol shows no level of the defect's own for more holes, so such a state isn't ruled out.", "The remaining notes are on the crystal's structure and ground state.", "The crystal's relaxation began in space group Pmn2_1 with 14 atoms in the primitive cell, and ended within 0.03 Å of the higher symmetry of space group Pmmn.", "The crystal lies 13 meV per atom above another structure of this formula, one from our own calculations in space group P4/n."]}, "run_times": {"this_property": ["Our DFT code, r²SCAN DFPT permittivity and Born charges with their ground state (14 atoms, 100 k-points, further k-points of its own for the field's response): 11 s on 16 vCPUs (AMD EPYC).", "Our DFT code, RPA@r²SCAN dielectric matrix at one q-point with its ground state (14 atoms, 4 k-points, 720 empty bands, 150 eV screening cutoff): 14 s on 16 vCPUs (AMD EPYC).", "Our DFT code, DD-RSH-CAM single point (14 atoms, 64 k-points): 45 s on 16 vCPUs (AMD EPYC).", "Our DFT code, DD-RSH-CAM's screened stand-in single point with band energies (14 atoms, 64 k-points, bands at 3 k-points): 68 s on 16 vCPUs (AMD EPYC).", "Our DFT code, r²SCAN single point, 2 runs (14 atoms): 6 s (48 k-points) and 9 s (224 k-points) on 4 vCPUs (AMD EPYC).", "Our DFT code, r²SCAN single point with band energies (14 atoms, 48 k-points, bands at 97 k-points): 7 s on 16 vCPUs (AMD EPYC).", "Our DFT code, r²SCAN single point with band energies, 3 runs (14 atoms): from 8 s (48 k-points, bands at 31 k-points) to 9 s (120 k-points, bands at 4 k-points) on 4 vCPUs (AMD EPYC), summing to 25 s.", "Our DFT code, HSE06 single point with band energies (14 atoms, 64 k-points, bands at 3 k-points): 49 s on 16 vCPUs (AMD EPYC).", "Our DFT code, r²SCAN DFPT Γ-point phonons, permittivity and Born charges with their ground state (14 atoms, 100 k-points, further k-points of its own for the field's response): 31 s on 16 vCPUs (AMD EPYC).", "pydefect, finite-size charge corrections, 8 runs: 2 to 3 s each on 4 vCPUs, summing to 21 s.", "Its runs, timed or not, include those on the perfect crystal, and the semilocal search for the defect's structures."]}}